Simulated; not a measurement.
{"formula": "Fe3C", "space_group": "Pnma", "property": "relaxed structure and ground state", "method": {"name": "r²SCAN", "program": "ABINIT 10.8.3", "in_general": "The crystal is relaxed with density functional theory in ABINIT, a plane-wave PAW code, using r²SCAN, a meta-GGA functional, with spin. DFT starts from a learned potential's guess (PET-MAD or PET-OMat) where that lies near the starting structure, and from the starting structure too where the guess goes far. A few collinear magnetic orders are tried wherever a moment survives, and the relaxation keeps the starting symmetry unless such an order lowers it. All this is at 0 K, for perfectly ordered crystals, without zero-point energy, spin–orbit coupling, a Hubbard U or long-range dispersion forces. ABINIT's PAW files are the JTH set, which was made with PBE.", "caveats": ["In our tests r²SCAN made most magnetic metals' net moments too large, a few by over half. A weak moment can be several times too large, and even a large one may not be real.", "r²SCAN puts the magnetic metals Cr, Fe and Co too low in energy beside many of their compounds, so one that has been made can seem unstable, most of all where that element is among its competing phases. In our tests, the formation energies of CoSb, Co₂P, Zr₂Co, HfCo₂, FeGe, FeSi and Cr₃Si lay about 0.1 to 0.2 eV per atom above measured ones, but those of Pt's alloys with Cr or Fe (CrPt₃, FePt, FePt₃ and Fe₃Pt) lay about as far below."]}, "notes": ["r²SCAN puts the magnetic metals Cr, Fe and Co too low in energy beside many of their compounds, so one that has been made can seem unstable, most of all where that element is among its competing phases. In our tests, the formation energies of CoSb, Co₂P, Zr₂Co, HfCo₂, FeGe, FeSi and Cr₃Si lay about 0.1 to 0.2 eV per atom above measured ones, but those of Pt's alloys with Cr or Fe (CrPt₃, FePt, FePt₃ and Fe₃Pt) lay about as far below.", "In our tests r²SCAN made most magnetic metals' net moments too large, a few by over half. A weak moment can be several times too large, and even a large one may not be real."], "structure": {"cell": {"a": 5.176, "b": 6.511, "c": 4.588}, "sites": [["Fe", "4c", 0.0398, 0.25, 0.1668], ["Fe", "8d", 0.1758, 0.0618, 0.6613], ["C", "4c", 0.3726, 0.25, 0.9403]], "relaxed_in": "r²SCAN", "starting_structure": "a measured one from the Crystallography Open Database", "before_relaxation": {"space_group": "Pnma", "cell": {"a": 5.092, "b": 6.741, "c": 4.527}, "sites": [["Fe", "4c", 0.0388, 0.25, 0.1578], ["Fe", "8d", 0.1834, 0.0689, 0.6656], ["C", "4c", 0.3764, 0.25, 0.9426]]}}, "values": {"volume_Å3_per_atom": 9.66, "density_g_per_cm3": 7.71, "formation_energy_eV_per_atom": 0.163, "band_gap_eV": 0.0, "magnetic_order": "ferromagnetic", "net_spin_moment_μB_per_formula_unit": 7.07, "largest_atomic_spin_moment_μB": 2.45}, "measured": ["Measured at an unlisted temperature: a = 5.092 Å, b = 6.741 Å and c = 4.527 Å (Fruchart et al., Journal of Solid State Chemistry, 1984; COD 1008725). The relaxed volume is 0.5% smaller. In the measured cell, the relaxed fractional coordinates put every atom within 0.07 Å of its measured place."], "notes_on_the_results": {"notes": ["Relaxed Fe₃C: space group Pnma, 16 atoms in the primitive cell, 9.66 Å³ per atom, 7.71 g/cm³", "Neighbours: Fe1 has 2 C at 2.00 and 2.01 Å (147° apart) and 12 Fe at 2.45 to 2.72 Å. Fe2 has 3 C (2 at 2.04 and 1 at 2.28 Å) and 11 Fe at 2.45 to 2.72 Å. C has 8 Fe at 2.00 to 2.28 Å.", "Formation energy: 0.163 eV per atom, from ferromagnetic bcc Fe (space group Im-3m) and graphite (space group P6_3/mmc).", "Magnetism: ferromagnetic, with a net moment of 7.07 μB per formula unit (μ₀M = 2.130 T). The moments within atomic spheres, whose radii are about 0.4 of each atom's shortest bond and so grow with it, are Fe1 2.45, Fe2 2.36, C −0.17 μB.", "This is the lowest state found from 14 collinear starts (two more did not converge). On the structure relaxed from parallel spins, rougher runs with fewer k-points give the states these energies in meV per Fe, by the share of pairs that are opposed: parallel, 0; none of Fe1–Fe2 at 2.45 Å, all of Fe2–Fe2 at 2.48 Å and all of Fe1–Fe2 at 2.51 Å, +149; half of Fe1–Fe2 at 2.45 Å, none of Fe2–Fe2 at 2.48 Å and half of Fe1–Fe2 at 2.51 Å, +152; all of Fe1–Fe2 at 2.45 Å, all of Fe2–Fe2 at 2.48 Å and none of Fe1–Fe2 at 2.51 Å, +184. With each relaxed and with the full k-points, the best other state lies 129 meV per Fe higher. The list leaves out further states, from +201 up.", "Band gap (r²SCAN): none, so it is a metal. The density of states at the Fermi level, averaged over about 0.1 eV, is 0.65 per eV per atom. Its spin polarisation is 45%, in favour of the minority spin."]}, "run_times": {"this_calculation": ["ABINIT, r²SCAN single point, 17 runs (16 atoms): from 8.7 min (160 k-points, light settings) to 4.9 h (144 k-points, spin-polarised, light settings) on 16 vCPUs, summing to 16 h.", "The learned potential PET-OMat, finite-difference Hessian to precondition DFT's relaxation, 6 runs (16 atoms): 10 to 13 s each on 4 vCPUs (AMD EPYC), summing to 65 s.", "ABINIT, r²SCAN relaxation, 5 runs (16 atoms, 144 k-points, spin-polarised): from 1.8 h (5 steps) to 5.7 h (8 steps) on 16 vCPUs, summing to 17 h.", "ABINIT, r²SCAN single point, unfinished, 2 runs (spin-polarised): 8.0 h (32 atoms, 80 k-points, light settings) and 8.0 h (16 atoms, 300 k-points) on 16 vCPUs (AMD EPYC).", "ABINIT, r²SCAN single point, with its SCF unconverged, 2 runs (16 atoms, 144 k-points, spin-polarised, light settings): 7.2 to 7.3 h each on 16 vCPUs (AMD EPYC).", "ABINIT, check of an input that wasn't run, unfinished: 2 s on 16 vCPUs (AMD EPYC).", "ABINIT, r²SCAN relaxation, unfinished (16 atoms, 144 k-points, spin-polarised): 8.0 h on 16 vCPUs (Intel Xeon).", "ABINIT, r²SCAN single point with band energies (16 atoms, 300 k-points, bands at 148 k-points, spin-polarised): 53 min on 16 vCPUs (AMD EPYC).", "Together these used 1152 vCPU-hours."]}}